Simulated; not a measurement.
{"formula": "SiS2", "space_group": "Ibam", "property": "phonon spectrum", "method": {"name": "harmonic phonons by finite displacements in r²SCAN+rVV10", "program": "The DFT code for the forces and phonopy 4.13 for the interpolation, with our own scripts for the force constants and sums", "known_error": "In our tests of r²SCAN on insulators without moments, the highest optical frequency at Γ, without any longitudinal shift, was typically 1.3% from the measured one (91 crystals) and the entropy at 298 K 1.2% (62), with nine in ten within about 6 and 4%, but one soft polar mode was 30% too low."}, "notes": ["The force constants are from frozen waves at 12 distinct wavevectors, on a superlattice that is at least 15 Å across.", "The LO–TO splitting is from Born charges and ε∞ found by perturbation theory with r²SCAN.", "The sums over the modes are given whether or not the crystal survives to each temperature, and leave out anharmonicity and thermal expansion.", "An instability between the calculated wavevectors could be missed, as could a weak one to a uniform strain.", "The Debye temperature is that of a Debye spectrum with the same mean frequency, and can lie far from the usual one, which rests on the sound waves.", "The dispersion's lines are in the reciprocal axes of the conventional cell, and run from Γ up to the wave that doubles the primitive cell. A point with * is interpolated, which is least sure for the lowest branches, and can make a real mode imaginary. At ζ = 0 the longitudinal modes have their shift for that direction.", "Wavevectors q are in the reciprocal axes of the conventional cell.", "The remaining notes are on the crystal's structure and ground state.", "The crystal lies 7 meV per atom above another structure of this formula, one from the Materials Project in space group P2_1/c, whose strongest bonds, judged by their lengths, form layers.", "A real form can lie above another if it is made at high pressure or temperature. DFT can also misrank two forms, as r²SCAN puts rutile above anatase, and hcp Co above bcc.", "The gap in r²SCAN+rVV10 is typically 20 to 30% too narrow, by our tests."], "values": {"has_imaginary_modes": false, "highest_frequency_cm-1": 637, "optical_frequencies_at_gamma_cm-1": [80, 144, 176, 185, 187, 194, 348, 367, 430, 433, 436, 467, 579, 586, 623], "frequencies_at_zone_boundary_cm-1": {"q = (1/2, 1/2, 0)": [24, 32, 53, 73, 131, 178, 182, 184, 195, 352, 368, 429, 433, 436, 468, 585, 605, 626], "q = (0, 0, 1)": [38, 64, 65, 75, 143, 174, 175, 180, 184, 356, 369, 428, 434, 435, 468, 596, 597, 637], "q = (0, 1/2, 1/2)": [53, 53, 110, 110, 128, 128, 223, 223, 224, 224, 413, 413, 439, 439, 581, 581, 602, 602], "q = (1/2, 0, 1/2)": [72, 72, 103, 103, 123, 123, 221, 221, 224, 224, 412, 412, 440, 440, 584, 584, 597, 597]}, "dispersion_cm-1": {"(ζ, 0, 0)": {"ζ = 0": [0, 0, 0, 80, 144, 176, 185, 189, 194, 348, 367, 430, 433, 436, 467, 579, 605, 623], "ζ = 1/4*": [29, 34, 36, 67, 137, 178, 180, 189, 195, 349, 368, 429, 433, 436, 468, 581, 605, 624], "ζ = 1/2": [23, 34, 57, 65, 131, 180, 180, 188, 192, 351, 368, 429, 433, 436, 468, 588, 604, 626], "ζ = 3/4*": [35, 46, 63, 76, 138, 176, 176, 185, 185, 354, 369, 428, 433, 435, 469, 595, 600, 632], "ζ = 1": [38, 64, 65, 75, 143, 174, 175, 180, 184, 356, 369, 428, 434, 435, 468, 596, 597, 637]}, "(0, ζ, 0)": {"ζ = 0": [0, 0, 0, 80, 144, 176, 185, 187, 195, 348, 367, 430, 433, 436, 467, 586, 600, 623], "ζ = 1/4*": [14, 20, 23, 81, 144, 176, 183, 187, 193, 349, 367, 430, 433, 436, 468, 587, 599, 625], "ζ = 1/2": [27, 39, 43, 81, 144, 176, 180, 186, 188, 352, 368, 429, 433, 436, 468, 591, 598, 629], "ζ = 3/4*": [35, 56, 59, 79, 143, 175, 176, 183, 184, 355, 369, 428, 434, 435, 468, 595, 598, 635], "ζ = 1": [38, 64, 65, 75, 143, 174, 175, 180, 184, 356, 369, 428, 434, 435, 468, 596, 597, 637]}, "(0, 0, ζ)": {"ζ = 0": [0, 0, 0, 80, 144, 176, 185, 187, 194, 348, 367, 430, 433, 436, 579, 586, 589, 623], "ζ = 1/4*": [17, 25, 98, 117, 139, 144, 148, 210, 217, 299, 392, 428, 434, 439, 577, 588, 598, 613], "ζ = 1/2": [47, 55, 115, 118, 122, 124, 220, 222, 225, 227, 411, 415, 439, 439, 580, 583, 591, 613], "ζ = 3/4*": [61, 64, 94, 120, 137, 137, 139, 211, 211, 308, 395, 423, 433, 438, 524, 591, 595, 629], "ζ = 1": [38, 64, 65, 75, 143, 174, 175, 180, 184, 356, 369, 428, 434, 435, 468, 596, 597, 637]}}, "density_of_states": {"bin_width_cm-1": 40, "percent_of_modes": [3, 11, 7, 13, 7, 10, 1, 2, 2, 4, 18, 1, 1, 2, 11, 8]}, "mean_frequency_cm-1": 304, "mean_frequency_by_element_cm-1": {"Si": 393, "S": 260}, "debye_temperature_of_the_mean_frequency_K": 583, "widest_gap_cm-1": 27, "branch_groups": [{"branches": 10, "range_cm-1": [0, 356], "kinetic_energy_percent": {"S": 78, "Si": 22}}, {"branches": 4, "range_cm-1": [367, 440], "kinetic_energy_percent": {"S": 70, "Si": 30}}, {"branches": 4, "range_cm-1": [467, 637], "kinetic_energy_percent": {"Si": 64, "S": 36}}], "zero_point_energy_meV_per_atom": 56.5, "vibrational_free_energy_meV_per_atom": {"50 K": 56, "100 K": 53, "200 K": 39, "298 K": 16, "600 K": -89, "1000 K": -286}, "vibrational_entropy_J_per_K_mol_atoms": {"50 K": 3.5, "100 K": 8.8, "200 K": 18.0, "298 K": 25.4, "600 K": 40.8, "1000 K": 53.1}, "isochoric_heat_capacity_J_per_K_mol_atoms": {"50 K": 5.3, "100 K": 10.2, "200 K": 16.7, "298 K": 20.1, "600 K": 23.5, "1000 K": 24.4}, "isochoric_specific_heat_at_298_K_J_per_g_K": 0.655, "mean_on_site_force_constant_N_per_m": {"Si": 324, "S": 186}, "rms_displacement_along_one_axis_at_298_K_Å": {"Si": 0.148, "S": 0.166}, "rms_displacement_along_one_axis_at_0_K_Å": {"Si": 0.056, "S": 0.063}, "rms_displacement_by_axis_at_298_K_Å": {"Si": {"a": 0.169, "b": 0.164, "c": 0.101}, "S": {"a": 0.185, "b": 0.182, "c": 0.125}}}, "measured": ["The measured heat capacity is 20.54 J/(K·mol of atoms), at 298 K, by adiabatic calorimetry (quoted by Chandrasekharaiah and Margrave, Journal of Physical and Chemical Reference Data, 1994).", "A measured heat capacity is at constant pressure, and so tends to lie above one at constant volume. It also includes any share of the spins and of the conduction electrons.", "Measured: heat capacity 77.5 J/(mol K) (298 K).", "Measured: highest zone-centre phonon 630 cm⁻¹ (bulk chain structure of edge-sharing tetrahedra, Raman).", "Measured: standard entropy 80.3 J/(mol K), or 26.8 J/(K·mol of atoms) (298 K).", "Measured: standard entropy 80 J/(mol K)."], "structure": {"cell": {"a": 5.538, "b": 9.543, "c": 5.524}, "sites": [["Si", "4a", 0, 0, 0.25], ["S", "8j", 0.2109, 0.1184, 0]], "relaxed_in": "r²SCAN+rVV10", "starting_structure": "a measured one from the Crystallography Open Database"}, "ground_state": {"method": "r²SCAN+rVV10", "program": "dft", "energy_above_hull_meV_per_atom": 7, "magnetic_order": "none"}, "notes_on_the_results": {"notes": ["The optical frequencies at Γ are without the shift of the longitudinal modes, which takes none above the highest.", "The zone's boundary is listed only where a wave doubles the cell. The softest mode there has 69% of its kinetic energy on S and 31% on Si, and moves the atoms mostly along c."]}, "run_times": {"this_property": ["r²SCAN+rVV10 single point, 7 runs (6 atoms, 128 k-points): 38 to 86 s each on 4 vCPUs (AMD EPYC), summing to 7.4 min.", "r²SCAN+rVV10 single point, 50 runs: from 21 s (12 atoms, 64 k-points) to 1.9 min (24 atoms, 32 k-points) on 16 vCPUs, summing to 42 min.", "r²SCAN DFPT permittivity and Born charges with their ground state (6 atoms, 72 k-points, 288-point k-mesh for the field's response in a reduced basis): 71 s on 4 vCPUs (AMD EPYC).", "phonopy, phonon spectrum and thermal properties from given force constants (6 atoms): 2 s on 4 vCPUs (AMD EPYC).", "phonopy, phonon density of states from given force constants (6 atoms): 2 s on 4 vCPUs (AMD EPYC).", "phonopy, phonon dispersion from given force constants (6 atoms): 2 s on 4 vCPUs (AMD EPYC).", "Together these used 12 vCPU-hours."]}}